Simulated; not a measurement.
{"formula": "KAgHfS3", "space_group": "P2_1/m", "property": "refractive index and optical absorption", "method": {"name": "r²SCAN by independent particles, moved to HSE06's gap, without excitons, local fields, phonons or spin–orbit coupling", "program": "dft", "known_error": "In our tests on 54 crystals with direct gaps over 1.2 eV, it missed the refractive index measured below the gap by 3% on average, while Abbe numbers were about a quarter too high, and absorption near the edge was often only half the measured."}, "notes": ["The onsets share the error of HSE06's gap. In our tests on nine compounds of Cu with an early transition metal, HSE06 was usually too wide, by 0.3 eV on average, and in two such oxides of Ag it was within 0.25.", "The remaining notes are on the crystal's structure and ground state.", "r²SCAN puts Cu's and Ag's filled d levels too high, so such a compound's gap is typically 0.6 to 1.1 eV too narrow, and can close."], "caution": "Some of these results are doubtful; see the notes after them.", "values": {"refractive_index_at_long_wavelengths": 2.42, "electronic_permittivity": 5.87, "refractive_index_at_589_nm": 2.62, "refractive_index_at_589_nm_by_polarisation": {"at 23° from a": 2.42, "along b": 2.71, "at 42° from c": 2.73}, "birefringence_at_long_wavelengths": 0.221, "birefringence_at_589_nm": 0.313, "abbe_number": null, "onset_of_direct_absorption_at_1_per_μm_eV": 2.55, "onset_above_band_gap_eV": 0.73, "onset_of_direct_absorption_at_10_per_μm_eV": 3.28, "direct_absorption_at_589_nm_per_μm": 0.31, "efficiency_of_an_ideal_solar_cell_0.5_μm_thick_by_direct_absorption_percent": 12.0}, "structure": {"cell": {"a": 8.317, "b": 3.823, "c": 9.355, "beta": 108.72}, "sites": [["K", "2e", 0.2656, 0.25, 0.2324], ["Ag", "2e", 0.4294, 0.25, 0.8927], ["Hf", "2e", 0.8179, 0.25, 0.3441], ["S", "2e", 0.3735, 0.25, 0.6168], ["S", "2e", 0.7602, 0.25, 0.0647], ["S", "2e", 0.9634, 0.25, 0.6379]], "relaxed_in": "r²SCAN", "starting_structure": "a calculated one, made by putting other elements into a structure from the Materials Project or the Crystallography Open Database and relaxing it with the learned potential PET-OMat"}, "ground_state": {"method": "r²SCAN", "program": "dft", "energy_above_hull_meV_per_atom": 8, "magnetic_order": "none"}, "notes_on_the_results": {"notes": ["Every transition is moved up by 0.58 eV, which makes the least direct gap 1.87 eV, as in HSE06. The band gap in HSE06 is 1.82 eV, and without phonons nothing is absorbed between the two.", "The transition across r²SCAN's least direct gap, at Γ, is forbidden or nearly so: its Kane energy 2|p|²/m is under 0.01 eV. The first transition at that point whose mean Kane energy is 1 eV or more lies 1.38 eV higher.", "Direct absorption that is under 1 per μm, but can still matter in a thick piece, begins at the least direct gap of 1.87 eV.", "Some polarisation reaches 1 per μm at 2.31 eV, and at 2.77 eV all of them do, a spread of 0.46 eV. The first polarisation lies along b and the last at 6° from a, 90° apart.", "Up to 9 eV, the mean ε₂, smoothed by 0.1 eV, has peaks of 8.3 at 4.2 eV, 7.2 at 6.2 eV and 6.4 at 7.3 eV.", "Light of 589 nm lies above the direct gap, so the index there is the real part of a complex one, which we haven't tested and which can change fast with the wavelength. The mean index rises by 0.1893 from 656 to 486 nm, for an Abbe number of 8.6, which doesn't count, since the crystal absorbs at or near those wavelengths.", "Sunlight (AM1.5G) offers 19.1 mA/cm² above the band gap of 1.82 eV, of which a film 500 nm thick on a mirror, with no reflection at its front, absorbs 8.7 by direct transitions. With only the radiative loss of a perfect absorber with that gap, a film's efficiency would be 12.0%."]}, "run_times": {"this_property": ["HSE06 single point with band energies (12 atoms, 70 k-points, bands at 2 k-points): 34 s on 16 vCPUs (AMD EPYC).", "r²SCAN single point with independent-particle optics (12 atoms, 60 k-points, 30-point k-mesh for the optics, 135 bands, k·p interpolation between the k-points): 50 s on 4 vCPUs (AMD EPYC).", "r²SCAN single point with independent-particle optics (12 atoms, 60 k-points, 1 k-point for the optics, 28 empty bands): 21 s on 4 vCPUs (AMD EPYC).", "Together these used 14 vCPU-minutes."]}}